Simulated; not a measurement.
{"material": "amorphous SiO₂/largely crystalline HfO₂ with an oxide layer of 75% Ta and 25% Lu", "family": "dipole layers between amorphous silica and largely crystalline hafnia", "design": {"dopant": "Lu", "codopant": "Ta", "share": 75}, "added_cations_1e14_per_cm2": {"Lu": 1.81, "Ta": 5.44}, "method": "Learned potentials made this structure. NEP89 quenched the two films, and PET-MAD relaxed them, and then, with every mass set to 25 u, melted the middle of the stack at 5000 K, held it at 3200 K for 4.5 ps, cooled it to 1400 K in 9 ps and then to 100 K, and relaxed it. r²SCAN at 500 eV (PAW, Γ point, dipole correction) then relaxed it for up to 12 steps, towards 0.12 eV/Å. Atoms tagged 0 stayed where the potentials put them, and those tagged 2 moved as one body. The undoped stacks' and crystalline oxides' values were calculated beforehand in the DFT code, with the same PAW files. A threshold shift is the vacuum step of a blank, which is the same stack with a layer of HfO₂, less this stack's.", "check_against_measurements": "This method missed its check: for six elements, differences between mean shifts were 0.32 V off, where 0.25 was allowed and predicting no change gives 0.44. That supports a large change's direction, and not its size. The other quantities are unchecked. No measured shift was compared for Lu.", "limits": "There is no silicon channel, gate metal or fixed charge, and the layer was put at the interface by hand. The potentials have no explicit long-range electrostatics. PET-MAD's energies favour large dipoles more than r²SCAN's do, so it probably exaggerates differences between layers. The slab's free faces can set its gap. The melt's height is fixed by an assumed volume for each oxide, which the added thickness mostly repeats.", "note": "This is one small glass. Its step scatters from glass to glass by 0.6 to 1.2 V, depending on the layer, so only the mean of many is a prediction. A state's shares are as the DFT code divides it among the atoms, and another division would give other shares.", "zero_of_the_shifts": "The blank only adds HfO₂ to HfO₂, which should shift nothing, yet its vacuum step lies 0.26 ± 0.05 V from that of the stack with no layer, for an unknown cause. So the zero of these shifts is unsure by about that much, and those from the blank were mostly more negative than the measured ones.", "threshold_shift_of_all_cells_V": {"mean": 0.035, "standard_error": 0.078, "cells": 127, "mean_from_the_stack_with_no_layer": 0.296}, "r2SCAN": {"vacuum_step_hafnia_less_silica_eV": -1.366, "slab_gap_eV": 3.659, "highest_filled_state_shares": {"O": 0.95, "Si": 0.0, "Hf": 0.05, "Ta": 0.0, "Lu": 0.0}, "lowest_empty_state_shares": {"O": 0.36, "Si": 0.01, "Hf": 0.01, "Ta": 0.6, "Lu": 0.02}, "threshold_shift_V": -0.314, "largest_force_left_eV_per_angstrom": 0.518, "dopants": {"Lu": {"effective_coordination_number": 4.21, "oxygen_bond_angstrom": 2.132, "share_of_its_oxygens_on_Si": 0.22, "share_of_its_oxygens_on_Hf": 0.33}, "Ta": {"effective_coordination_number": 4.83, "oxygen_bond_angstrom": 1.928, "share_of_its_oxygens_on_Si": 0.3, "share_of_its_oxygens_on_Hf": 0.3}}, "Si_O_Si_bridges": 44, "oxygens_on_one_Si": 8, "O_O_bonds": 0}, "structure_from_the_learned_potentials": {"cell_angstrom": [10.5, 10.5, 30.0], "elements": "O O Si O O Si O Si Si O O O Si O O O O O O O O O O Si O O O O O Si Si O Si Si O O O O Si O O O O Si Si O Si Si Si O O Si Si O Si O O O Si O O O Si O Si O O Si O O O Si O O Hf O O O Hf O Hf O O O O O O Hf O O Hf O O O O O Hf O Hf O Hf O Hf O Hf Hf O Hf Hf Hf O Hf O O Hf O O Hf O Hf O Hf O O O O O O O O Hf Hf O Hf O O O O Hf O Hf O O O O Ta O Ta O O O O Lu O Ta O O O O O O O O Ta Ta O Ta O Lu O", "tags": "10111001000001111011110001100110010111100010001010000010110100100001101012122121121112211211112112221122221222212121212211221221111211122221121211111111111111111111111111", "positions_angstrom": [[6.679, 7.398, 11.4], [4.267, 9.809, 8.973], [2.511, 1.467, 11.801], [10.156, 3.592, 13.938], [9.335, 0.652, 13.497], [1.011, 0.326, 6.926], [6.202, 9.382, 7.053], [9.417, 9.672, 12.873], [4.406, 6.244, 7.394], [1.91, 1.123, 5.824], [3.037, 5.492, 7.785], [6.726, 3.792, 5.365], [10.164, 8.204, 6.813], [1.208, 6.526, 10.065], [0.344, 9.207, 12.316], [2.573, 0.09, 12.689], [9.048, 3.23, 11.606], [7.624, 4.59, 7.783], [2.343, 9.021, 10.601], [9.194, 8.955, 14.425], [3.869, 2.299, 12.002], [2.55, 1.063, 10.238], [8.337, 10.475, 8.043], [10.288, 6.881, 9.354], [7.386, 8.302, 9.092], [1.874, 4.012, 9.534], [8.391, 9.294, 11.655], [5.408, 3.419, 7.647], [9.9, 5.67, 8.349], [1.946, 9.171, 12.175], [6.278, 7.607, 12.956], [10.489, 1.35, 7.631], [3.357, 1.663, 6.351], [1.795, 5.151, 10.688], [8.288, 2.269, 6.711], [0.727, 4.717, 11.819], [4.883, 6.693, 13.039], [2.118, 7.331, 16.015], [7.913, 8.078, 10.628], [9.252, 4.658, 5.861], [2.946, 2.609, 7.632], [0.332, 9.541, 6.2], [8.236, 9.442, 18.942], [2.288, 4.052, 7.96], [7.985, 3.82, 6.393], [8.599, 2.178, 9.347], [7.8, 2.81, 10.655], [4.647, 9.438, 7.432], [2.762, 10.149, 9.501], [0.233, 6.815, 6.178], [1.908, 10.267, 8.15], [6.268, 4.406, 8.636], [8.918, 1.454, 7.95], [4.84, 5.424, 6.029], [5.401, 2.494, 12.565], [10.433, 8.205, 8.427], [3.107, 5.312, 13.936], [6.78, 3.976, 10.089], [7.622, 9.087, 7.706], [9.182, 7.081, 10.505], [4.16, 0.255, 6.579], [5.475, 5.844, 8.603], [10.491, 3.38, 12.358], [4.175, 7.852, 7.185], [10.364, 5.351, 6.816], [8.543, 8.26, 6.654], [1.026, 4.237, 6.959], [4.165, 5.226, 12.674], [4.769, 6.556, 15.775], [4.233, 2.712, 5.435], [6.668, 2.049, 11.582], [5.255, 3.833, 6.05], [5.526, 7.617, 20.988], [6.641, 0.694, 24.575], [6.978, 2.416, 20.499], [6.644, 4.193, 24.585], [1.39, 0.691, 24.575], [0.326, 0.648, 20.967], [2.686, 9.434, 24.206], [8.029, 7.702, 20.732], [7.021, 5.942, 20.501], [9.412, 2.441, 22.816], [5.536, 0.69, 20.94], [3.832, 8.986, 15.142], [0.326, 2.415, 19.094], [9.083, 7.693, 24.627], [6.69, 5.94, 22.623], [4.246, 4.047, 19.23], [5.536, 4.296, 20.823], [6.686, 9.443, 22.618], [1.731, 5.878, 20.529], [5.353, 9.398, 19.067], [2.81, 7.687, 20.813], [0.24, 9.446, 19.032], [6.69, 2.45, 22.621], [0.473, 5.932, 18.924], [9.539, 4.116, 19.312], [1.438, 5.937, 22.623], [2.688, 2.437, 24.209], [6.642, 7.694, 24.576], [6.881, 9.472, 20.481], [8.079, 4.187, 20.792], [7.938, 9.44, 24.201], [4.158, 9.436, 22.816], [0.024, 0.691, 23.101], [7.939, 2.439, 24.205], [3.985, 0.342, 17.011], [7.938, 5.94, 24.208], [2.687, 5.935, 24.21], [0.023, 7.69, 23.102], [3.832, 7.687, 24.633], [4.378, 0.771, 19.074], [3.836, 4.186, 24.635], [10.05, 4.123, 17.011], [5.272, 7.688, 23.105], [0.243, 7.647, 20.91], [4.161, 5.938, 22.822], [9.514, 0.697, 19.2], [1.39, 7.687, 24.578], [0.027, 4.191, 23.106], [2.833, 0.477, 20.388], [1.574, 9.36, 20.489], [9.083, 0.688, 24.626], [9.41, 9.441, 22.81], [5.607, 2.356, 19.02], [3.831, 0.682, 24.628], [1.441, 2.447, 22.622], [1.11, 2.213, 12.147], [0.272, 4.244, 20.952], [2.755, 8.843, 18.496], [4.251, 7.649, 19.411], [5.277, 4.19, 23.109], [5.816, 6.33, 18.752], [1.714, 2.337, 20.478], [4.984, 4.309, 17.322], [4.163, 2.44, 22.822], [1.436, 9.438, 22.619], [9.086, 4.188, 24.629], [5.272, 0.688, 23.103], [9.72, 7.65, 17.041], [9.429, 7.789, 19.213], [1.394, 4.19, 24.584], [8.427, 5.879, 18.942], [9.411, 5.94, 22.819], [5.354, 4.145, 12.728], [8.536, 7.408, 15.421], [5.94, 9.069, 13.445], [2.691, 9.485, 16.644], [1.25, 10.208, 15.968], [2.779, 4.125, 20.745], [8.067, 0.689, 20.717], [9.735, 5.94, 15.107], [0.604, 6.112, 16.857], [3.235, 5.89, 18.98], [3.325, 7.137, 14.589], [3.298, 5.314, 11.315], [7.125, 7.455, 16.6], [3.09, 2.445, 18.903], [7.276, 10.262, 15.851], [2.452, 7.94, 13.086], [5.522, 1.714, 13.934], [8.327, 2.285, 15.439], [7.42, 4.874, 15.876], [8.893, 0.468, 15.49], [9.069, 3.997, 15.456], [7.439, 6.945, 13.89], [6.02, 5.759, 16.869], [8.34, 2.491, 18.943], [5.416, 10.446, 14.925], [9.614, 0.636, 17.143]]}, "structure_after_r2SCAN": {"cell_angstrom": [10.5, 10.5, 30.0], "elements": "O O Si O O Si O Si Si O O O Si O O O O O O O O O O Si O O O O O Si Si O Si Si O O O O Si O O O O Si Si O Si Si Si O O Si Si O Si O O O Si O O O Si O Si O O Si O O O Si O O Hf O O O Hf O Hf O O O O O O Hf O O Hf O O O O O Hf O Hf O Hf O Hf O Hf Hf O Hf Hf Hf O Hf O O Hf O O Hf O Hf O Hf O O O O O O O O Hf Hf O Hf O O O O Hf O Hf O O O O Ta O Ta O O O O Lu O Ta O O O O O O O O Ta Ta O Ta O Lu O", "tags": "10111001000001111011110001100110010111100010001010000010110100100001101012122121121112211211112112221122221222212121212211221221111211122221121211111111111111111111111111", "positions_angstrom": [[6.586, 7.262, 11.288], [4.267, 9.809, 8.973], [2.435, 1.373, 11.835], [10.068, 3.557, 13.931], [9.447, 0.452, 13.338], [1.011, 0.326, 6.926], [6.202, 9.382, 7.053], [9.47, 9.477, 12.694], [4.406, 6.244, 7.394], [1.91, 1.123, 5.824], [3.037, 5.492, 7.785], [6.726, 3.792, 5.365], [10.164, 8.204, 6.813], [1.2, 6.507, 10.076], [0.281, 9.1, 11.845], [2.396, -0.037, 12.662], [9.002, 3.192, 11.617], [7.624, 4.59, 7.783], [2.466, 8.927, 10.524], [9.472, 8.629, 14.119], [3.843, 2.105, 12.084], [2.477, 1.014, 10.26], [8.337, 10.475, 8.043], [10.288, 6.881, 9.354], [7.386, 8.302, 9.092], [1.793, 3.976, 9.502], [8.269, 9.199, 11.62], [5.408, 3.419, 7.647], [9.9, 5.67, 8.349], [1.873, 9.06, 12.022], [6.075, 7.546, 12.79], [10.489, 1.35, 7.631], [3.357, 1.663, 6.351], [1.735, 5.094, 10.669], [8.288, 2.269, 6.711], [0.662, 4.688, 11.802], [4.744, 6.57, 12.928], [1.811, 7.219, 15.775], [7.854, 7.979, 10.604], [9.252, 4.658, 5.861], [2.946, 2.609, 7.632], [0.332, 9.541, 6.2], [7.921, 9.233, 18.773], [2.288, 4.052, 7.96], [7.985, 3.82, 6.393], [8.599, 2.178, 9.347], [7.771, 2.781, 10.649], [4.647, 9.438, 7.432], [2.769, 10.133, 9.489], [0.233, 6.815, 6.178], [1.908, 10.267, 8.15], [6.268, 4.406, 8.636], [8.918, 1.454, 7.95], [4.84, 5.424, 6.029], [5.382, 2.331, 12.589], [10.433, 8.205, 8.427], [2.994, 5.162, 13.857], [6.76, 3.959, 10.091], [7.622, 9.087, 7.706], [9.147, 7.014, 10.484], [4.16, 0.255, 6.579], [5.475, 5.844, 8.603], [10.443, 3.352, 12.368], [4.175, 7.852, 7.185], [10.364, 5.351, 6.816], [8.543, 8.26, 6.654], [1.026, 4.237, 6.959], [4.094, 5.07, 12.637], [4.542, 6.408, 15.678], [4.233, 2.712, 5.435], [6.634, 1.983, 11.546], [5.255, 3.833, 6.05], [5.177, 7.395, 20.746], [6.304, 0.472, 24.38], [6.646, 2.21, 20.314], [6.307, 3.971, 24.39], [1.053, 0.47, 24.38], [0.01, 0.449, 20.801], [2.348, 9.212, 24.011], [7.692, 7.487, 20.546], [6.705, 5.716, 20.317], [9.074, 2.219, 22.621], [5.183, 0.477, 20.726], [3.715, 8.828, 15.104], [0.017, 2.214, 18.947], [8.746, 7.471, 24.432], [6.352, 5.718, 22.428], [3.918, 3.872, 19.046], [5.212, 4.056, 20.654], [6.349, 9.221, 22.423], [1.394, 5.693, 20.317], [5.032, 9.2, 18.82], [2.503, 7.528, 20.535], [-0.061, 9.222, 18.903], [6.353, 2.228, 22.426], [0.149, 5.763, 18.704], [9.225, 3.895, 19.127], [1.101, 5.716, 22.428], [2.351, 2.215, 24.014], [6.305, 7.473, 24.381], [6.548, 9.255, 20.277], [7.759, 3.968, 20.604], [7.6, 9.218, 24.006], [3.821, 9.214, 22.621], [-0.313, 0.469, 22.906], [7.601, 2.217, 24.01], [3.597, 0.279, 16.798], [7.601, 5.718, 24.013], [2.35, 5.713, 24.016], [-0.314, 7.468, 22.907], [3.494, 7.465, 24.438], [4.052, 0.594, 18.896], [3.499, 3.964, 24.44], [9.76, 3.909, 16.892], [4.935, 7.466, 22.91], [-0.072, 7.405, 20.739], [3.823, 5.716, 22.627], [9.193, 0.49, 19.089], [1.053, 7.465, 24.383], [-0.31, 3.969, 22.911], [2.506, 0.257, 20.175], [1.255, 9.167, 20.342], [8.746, 0.466, 24.432], [9.072, 9.22, 22.615], [5.293, 2.164, 18.8], [3.494, 0.46, 24.434], [1.103, 2.225, 22.427], [1.091, 2.208, 12.175], [-0.044, 4.064, 20.755], [2.47, 8.664, 18.123], [3.941, 7.431, 19.151], [4.94, 3.968, 22.914], [5.46, 5.941, 18.576], [1.408, 2.144, 20.3], [4.486, 4.075, 17.066], [3.826, 2.218, 22.627], [1.099, 9.216, 22.424], [8.749, 3.967, 24.434], [4.935, 0.466, 22.908], [9.519, 7.592, 16.901], [9.124, 7.574, 19.056], [1.056, 3.968, 24.389], [8.124, 5.674, 18.777], [9.074, 5.718, 22.624], [5.283, 3.99, 12.781], [8.255, 7.441, 15.343], [5.636, 9.013, 13.197], [2.367, 9.423, 16.377], [0.798, 10.024, 15.592], [2.461, 3.939, 20.551], [7.713, 0.47, 20.573], [9.227, 5.775, 15.11], [0.266, 5.944, 16.623], [2.893, 5.696, 18.791], [3.123, 6.993, 14.466], [3.256, 5.138, 11.263], [6.932, 7.002, 16.548], [2.777, 2.248, 18.736], [7.609, 9.532, 15.525], [2.294, 7.837, 12.974], [5.599, 1.513, 13.941], [8.479, 1.844, 15.277], [7.002, 4.301, 15.718], [9.25, 0.054, 15.342], [8.79, 3.693, 15.354], [7.192, 7.012, 13.812], [5.715, 5.381, 16.672], [8.028, 2.263, 18.782], [5.537, 10.19, 14.855], [9.464, 0.424, 17.106]]}, "run_times": ["melt and quench of 2 cells with the learned potential PET-MAD, 64 runs (170 atoms): 3,289 to 6,056 s each on 4 vCPUs (AMD EPYC, Intel Xeon).", "r²SCAN relaxation, 127 runs (170 atoms): 133 to 1,243 s each on 16 vCPUs (AMD EPYC, Intel Xeon).", "HSE06 single point, 4 runs (170 atoms): 658 to 1,104 s each on 16 vCPUs (AMD EPYC, Intel Xeon)."]}